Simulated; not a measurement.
{"formula": "K2RhN2", "space_group": "P-3m1", "property": "orbital make-up of the electronic states", "method": {"name": "r²SCAN, with Löwdin's projections of the states", "program": "our DFT code", "known_error": "In our tests on 61 crystals, our DFT code and VASP agreed within 0.05 eV on a centre and 1 point on a share nine times in ten, but another choice of orbitals often changes a share by 10 to 60% of itself, and typically moves a centre by 0.1 eV, or by 0.3 for an early metal's d and 0.7 for a metal's p."}, "notes": ["Our DFT code projects the states on free atoms' orbitals, made orthogonal by Löwdin's method, and our own script averages over energy, so counts and shares are approximate.", "A shell's centre is the mean energy of the middle 80% of its filled states, over all its element's atoms, and its marks are the means around their 10% and 90% points. Its count includes its share of the bonds, so a formally empty shell has one too.", "What a shell has below the lowest energy that is counted, as in the 2s bands of N, O and F, is left out, so its count can be short.", "Energies are from the Fermi level, and states are counted down to −12 eV, or −17 for K 3p. A shell may have gaps between its marks, so its centre is a mean and needn't be a level. Weight in a distant band can pull a mark far out, and the centre too.", "Densities of states are of both spins, and are converged to about 5%, except beside narrow peaks and in dips. Those at the Fermi level are averaged over about 0.1 eV, so beside a steep edge they take in its tail.", "The empty d shell of K isn't projected on, though those of Ca, Sr and Ba are. So the other atoms' figures take in part of that weight, and can read up to about a fifth higher than they would beside one of those three.", "The rest of the states lies in shells that aren't named, such as most elements' outer s, or in no orbital, as between the atoms. Most metals' empty p shells aren't projected on, so their neighbours' counts and shares take in part of that weight."], "structure": {"cell": {"a": 5.149, "c": 4.925}, "sites": [["K", "2d", "1/3", "2/3", 0.2923], ["Rh", "1a", 0, 0, 0], ["N", "2c", 0, 0, 0.3763]], "relaxed_in": "r²SCAN", "starting_structure": "a calculated one, made by putting other elements into a structure from the Materials Project or the Crystallography Open Database and relaxing it with the learned potential PET-OMat"}, "values": {"filled_shells": {"K 3p": {"electrons_per_atom": 6.0, "centre_eV": -16.0, "lower_mark_eV": -16.1, "upper_mark_eV": -15.9}, "Rh 4d": {"electrons_per_atom": 8.1, "centre_eV": -2.34, "lower_mark_eV": -4.8, "upper_mark_eV": -1.7}, "N 2p": {"electrons_per_atom": 3.4, "centre_eV": -6.8, "lower_mark_eV": -8.7, "upper_mark_eV": -1.5}}, "states_at_the_fermi_level_per_eV_per_atom": 0.2, "mean_states_per_eV_per_atom_in_ranges_from_the_fermi_level": {"−1.5 to 0 eV": 0.14, "−0.3 to 0 eV": 0.21, "0 to 0.3 eV": 0.21, "0 to 1.5 eV": 0.27}, "shares_at_the_fermi_level_percent": {"N 2p": 51, "Rh 4d": 25, "the rest": 24}, "states_at_the_fermi_level_per_eV_per_atom_of_its_element": {"Rh 4d": 0.25, "N 2p": 0.25}}, "ground_state": {"method": "r²SCAN", "program": "our DFT code", "energy_above_hull_meV_per_atom": 0, "magnetic_order": "none"}, "notes_on_the_results": {"notes": ["Within 1.5 eV of the Fermi level the density of states, per eV and atom and averaged over about 0.1 eV, is highest (0.41) at +0.75 eV. It stays above half of that from +0.03 to +1.23 eV. Unaveraged, it is under 0.002, as in a gap or a very light band, from about −1.47 to −0.97 eV."]}, "run_times": {"this_property": ["Our DFT code, r²SCAN single point with density of states (5 atoms, 448 k-points, 2,925-point k-mesh for the density of states): 50 s on 4 vCPUs (Intel Xeon)."]}}